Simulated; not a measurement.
{"formula": "BaTaF7", "space_group": "P2_1/m", "property": "band gap under pressure", "method": {"name": "r²SCAN, from cells of slightly less and more volume with the shape and atoms relaxed, at 0 K", "program": "dft", "known_error": "In our tests of r²SCAN on nine mostly stiff crystals without moments, the gap's dE/d ln V was on average 1.0 eV from the measured one and its dE/dP 7 meV per GPa, though a soft crystal's error per GPa can be many times that."}, "notes": ["The slopes leave out spin–orbit coupling, which can change them.", "The remaining notes are on the crystal's structure and ground state.", "The gap of a halide in r²SCAN is typically 25 to 35% too narrow, by our tests."], "caution": "Some of these results are doubtful; see the notes after them.", "structure": {"cell": {"a": 4.991, "b": 7.509, "c": 7.006, "beta": 94.13}, "sites": [["Ba", "2e", 0.0342, 0.25, 0.3112], ["Ta", "2e", 0.4571, 0.25, 0.7823], ["F", "2e", 0.1585, 0.25, 0.9423], ["F", "2e", 0.5811, 0.25, 0.5185], ["F", "2e", 0.6251, 0.25, 0.0443], ["F", "4f", 0.1986, 0.0798, 0.6463], ["F", "4f", 0.332, 0.5363, 0.2107]], "relaxed_in": "r²SCAN", "starting_structure": "a guess, made by putting other elements into another crystal's structure, and relaxing or resizing it with learned potentials"}, "values": {"gap_slope_with_pressure_meV_per_GPa": 1.5, "gap_slope_with_log_volume_eV": -0.07, "least_direct_gap_slope_with_log_volume_eV": null, "hydrostatic_bulk_modulus_GPa": 43.8}, "ground_state": {"method": "r²SCAN", "program": "dft", "energy_above_hull_meV_per_atom": 7, "band_gap_eV": 6.38, "band_gap_with_spin_orbit_eV": 6.35, "magnetic_order": "none"}, "notes_on_the_results": {"notes": ["With 2% less and more volume (steps of 0.02 in ln V), and the shape and atoms relaxed, the pressure changes by +0.91 and −0.84 GPa, which is a bulk modulus of 43.8 GPa. Each 1% of volume changes a by 0.56%, b by 0.15% and c by 0.29%, and the angles too.", "The r²SCAN gap changes by +2 meV when squeezed and by −1 meV when stretched, so dE/d ln V is −0.07 eV and dE/dP is 1.5 meV per GPa.", "The least direct gap changes by +3 meV when squeezed and by −15 meV when stretched. Those make no single slope. The squeezed side alone gives a dE/d ln V of −0.15 eV and the stretched side −0.77, and neither counts as a result.", "A slope of under 1 eV in the volume is within the method's error, so even its sign is unsure.", "The remaining notes are on the crystal's structure and ground state.", "The crystal lies 7 meV per atom above another structure of this formula, one from the Materials Project in space group Pa-3."]}, "run_times": {"this_property": ["r²SCAN relaxation in a fixed cell, 7 runs (18 atoms, 160 k-points): from 13 s (2 steps) to 25 s (6 steps) on 16 vCPUs (AMD EPYC), summing to 2.3 min.", "r²SCAN single point with band energies, 3 runs (18 atoms, 45 k-points): from 8 s (bands at 48 k-points) to 8 s (bands at 61 k-points) on 16 vCPUs (AMD EPYC), summing to 24 s.", "Together these used 43 vCPU-minutes."]}}